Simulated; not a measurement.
{"material": "Pt(111) on ZnWO₄(010) (wolframite structure)", "family": "metal films on oxides and halides", "design": {"metal": "Pt(111)", "substrate": "ZnWO4(010)"}, "interface": "Pt(111) on ZnWO₄(010) (wolframite structure)", "metal_structure": "fcc", "model": "A clean film on a clean face, at 0 K. It is strained to a common cell with at least six of its atoms to a layer, and never to a smaller one or a multiple of that, even where the two lattices match, so it usually meets the face at many different sites. The work of adhesion is the work to part them, or twice the metal's surface energy if that is less. The contact angle follows from it by the Young–Dupré equation.", "method": "r²SCAN+rVV10 with PAW at 450 eV, in the DFT code. The learned potential PET-MAD searched for the face's reconstruction and the film's placing, and DFT relaxed the lowest that it found, with the ceramic's lower half held and the film's outer layers rigid. There is no dipole correction. Each material's crystal and surface energy, and an insulator's band edges, were calculated once beforehand, and aren't among this design's timed runs.", "check_against_measurements": {"summary": "The work of adhesion was compared with published wetting, mostly read at second hand (Harding 1970, Ogino 1973, Li 1992, Gladkikh 2015, and others). Nearly all is of liquid drops, whose works were divided by 0.78, the median ratio of the liquids' measured tensions to the calculated surface energies. On 46 pairs, changes were 0.73 J/m² off, against 0.84 for predicting none, but changes of substrate alone were no better than predicting none, and Fe, Co and Ni on silica came out about 1 J/m² too low. So the least change is supported only for a change of metal. A single contact angle, fitted to all pairs, does better, at 0.60. Pairs that reacted in the laboratory were left out, though some are allowed here, such as Ti on MgO. The angle was not scored, and the height and the barrier are unchecked. Three pairs that were found later, on Y₂O₃ and BaTiO₃, were missed by 0.4 to 0.6 J/m², and leave those figures nearly as they are. Only 16 of the listed crystals were compared, so the rest are unchecked, as are films of Sb, Bi and compounds.", "properties": {"work of adhesion": {"bar": "missed, with an error in a change of 0.73 J/m² where at most 0.45 was allowed, and 73% of signs right where 80% were needed", "least_change_taken_as_resolved": "0.8 J/m²"}}, "failed": {"a work of adhesion's change between two substrates": "an error in a change of 0.68 J/m², against a bar of 0.45 and 0.60 for predicting no change"}}, "warnings": ["There is no Hubbard U, and no spin unless the metal is a magnet, so electrons that pass to the oxide's cations are poorly described."], "work_of_adhesion_J_per_m2": 0.82, "work_to_part_J_per_m2": 0.82, "work_to_part_before_sides_relax_J_per_m2": 1.06, "work_to_part_by_PET_MAD_J_per_m2": 0.41, "given_back_as_sides_relax_J_per_m2": {"film": 0.03, "ceramic": 0.22}, "contact_angle_degrees": 128, "metal_surface_energy_J_per_m2": 2.1, "ceramic_surface_energy_mean_of_both_faces_J_per_m2": 0.68, "first_layer_above_highest_ceramic_atom_angstrom": 2.22, "first_layer_to_nearest_ceramic_atom": {"Pt–O": {"least_angstrom": 2.24, "mean_angstrom": 2.66, "film_atoms": 10, "film_atoms_near_the_least": 4, "near_means_within_angstrom": 0.35}, "Pt–Zn": {"least_angstrom": 2.74, "mean_angstrom": 3.14, "film_atoms": 10, "film_atoms_near_the_least": 6, "near_means_within_angstrom": 0.35}, "Pt–W": {"least_angstrom": 3.6, "mean_angstrom": 3.85, "film_atoms": 10, "film_atoms_near_the_least": 8, "near_means_within_angstrom": 0.35}}, "in_the_top_angstrom_of_a_cell_of_the_bare_face": "2 O and 1 Zn", "area_angstrom2": 68.5, "film_principal_strains": [0.0206, 0.0054], "angle_as_laid_between_film_shortest_in_plane_bond_and_face_shortest_repeat_degrees": 0.0, "k_mesh": [5, 2, 1], "electron_barrier_with_HSE06_edges_eV": 1.32, "ceramic_HSE06_gap_on_its_mesh_eV": 4.42, "barrier_range_over_the_middle_atoms_eV": 0.13, "barrier_definition": "The bulk's HSE06 conduction edge, lined up on the electrostatic potential at the slab's middle atoms, less the slab's r²SCAN+rVV10 Fermi level. The range is the span of those atoms' line-ups. That span is between single sites of a thin, relaxed slab, and isn't the mean's error. In 173 test designs the innermost atoms alone moved the mean by at most about 0.25 eV.", "bulk_HSE06_and_r2SCAN_edges_seconds_on_16_CPUs": 89, "crystals": ["ZnWO₄ is indexed in P2/c, with a = 4.657 Å, b = 5.696 Å, c = 4.901 Å, β = 90.5°, as DFT relaxed it. It started from the Crystallography Open Database's entry 1520641, which PET-MAD relaxed first."], "structure_relaxed_by_PET_MAD": {"cell_angstrom": [[-4.901, 0.0, 0.0], [0.114, -13.971, 0.0], [0.0, 0.0, 30.082]], "elements": ["O", "O", "O", "O", "O", "O", "Zn", "Zn", "Zn", "W", "W", "W", "O", "O", "O", "O", "O", "O", "O", "O", "O", "O", "O", "O", "W", "W", "W", "Zn", "Zn", "Zn", "O", "O", "O", "O", "O", "O", "O", "O", "O", "O", "O", "O", "Zn", "Zn", "Zn", "W", "W", "W", "O", "O", "O", "O", "O", "O", "O", "O", "O", "O", "O", "O", "W", "W", "W", "Zn", "Zn", "Zn", "O", "O", "O", "O", "O", "O", "Pt", "Pt", "Pt", "Pt", "Pt", "Pt", "Pt", "Pt", "Pt", "Pt", "Pt", "Pt", "Pt", "Pt", "Pt", "Pt", "Pt", "Pt", "Pt", "Pt", "Pt", "Pt", "Pt", "Pt", "Pt", "Pt", "Pt", "Pt", "Pt", "Pt", "Pt", "Pt", "Pt", "Pt", "Pt", "Pt", "Pt", "Pt", "Pt", "Pt"], "positions_angstrom": [[-2.04, -8.113, 5.503], [-2.078, -3.456, 5.503], [-2.002, -12.769, 5.503], [-0.279, -5.847, 5.5], [-0.317, -1.19, 5.5], [-0.241, -10.504, 5.5], [-3.591, -9.308, 6.032], [-3.629, -4.651, 6.032], [-3.553, -13.964, 6.032], [-1.161, -6.977, 6.558], [-1.199, -2.32, 6.558], [-1.123, -11.633, 6.558], [-4.554, -8.014, 7.081], [-4.592, -3.357, 7.081], [-4.516, -12.67, 7.081], [-2.671, -5.949, 7.081], [-2.709, -1.292, 7.081], [-2.633, -10.606, 7.081], [-0.248, -5.97, 8.253], [-0.286, -1.313, 8.253], [-0.21, -10.627, 8.253], [-2.083, -7.998, 8.256], [-2.121, -3.341, 8.256], [-2.045, -12.655, 8.256], [-3.616, -6.988, 8.725], [-3.654, -2.331, 8.725], [-3.578, -11.645, 8.725], [-1.186, -4.659, 9.477], [-1.225, -0.002, 9.477], [-1.148, -9.316, 9.477], [-2.878, -5.79, 9.826], [-2.916, -1.134, 9.826], [-2.84, -10.447, 9.826], [-4.36, -8.18, 9.826], [-4.398, -3.523, 9.826], [-4.322, -12.837, 9.826], [-1.917, -8.177, 11.226], [-1.954, -3.508, 11.267], [-1.848, -12.854, 11.233], [-0.456, -5.772, 11.237], [-0.466, -1.149, 11.265], [-0.388, -10.446, 11.222], [-3.601, -9.316, 11.517], [-3.652, -4.645, 11.517], [-3.662, -0.016, 11.513], [-1.21, -6.966, 12.328], [-1.21, -2.328, 12.376], [-1.093, -11.662, 12.323], [-4.562, -7.997, 12.778], [-4.568, -3.351, 12.83], [-4.434, -12.64, 12.748], [-2.77, -5.985, 12.761], [-2.756, -1.306, 12.831], [-2.643, -10.629, 12.776], [-0.323, -5.963, 14.014], [-0.284, -1.275, 14.027], [-0.172, -10.6, 13.97], [-2.132, -8.031, 13.975], [-2.141, -3.383, 14.028], [-1.981, -12.67, 14.004], [-3.678, -7.01, 14.41], [-3.663, -2.326, 14.446], [-3.527, -11.622, 14.401], [-1.219, -4.686, 15.289], [-1.207, 0.032, 15.298], [-1.154, -9.32, 15.1], [-2.872, -5.833, 15.471], [-2.781, -1.248, 15.612], [-2.718, -10.481, 15.566], [-4.48, -8.171, 15.554], [-4.541, -3.411, 15.606], [-4.338, -12.806, 15.442], [-7.367, -1.64, 17.785], [-4.964, -0.244, 17.836], [-7.286, -4.455, 17.817], [-4.856, -3.067, 17.79], [-7.29, -7.214, 17.875], [-4.896, -5.83, 17.866], [-7.286, -10.048, 17.767], [-4.822, -8.599, 17.777], [-7.254, -12.839, 17.852], [-4.85, -11.445, 17.884], [-4.098, -1.66, 20.078], [-6.552, -0.259, 20.11], [-4.05, -4.434, 20.114], [-6.524, -3.018, 20.023], [-4.038, -7.235, 20.121], [-6.493, -5.833, 20.132], [-4.031, -10.017, 20.079], [-6.478, -8.669, 20.022], [-3.99, -12.834, 20.124], [-6.469, -11.43, 20.112], [-5.714, -1.646, 22.316], [-3.275, -0.249, 22.316], [-5.691, -4.44, 22.316], [-3.252, -3.043, 22.316], [-5.668, -7.234, 22.316], [-3.229, -5.837, 22.316], [-5.646, -10.029, 22.316], [-3.206, -8.632, 22.316], [-5.623, -12.823, 22.316], [-3.184, -11.426, 22.316], [-7.348, -1.646, 24.582], [-4.909, -0.249, 24.582], [-7.325, -4.44, 24.582], [-4.886, -3.043, 24.582], [-7.302, -7.234, 24.582], [-4.863, -5.837, 24.582], [-7.279, -10.028, 24.582], [-4.84, -8.632, 24.582], [-7.256, -12.823, 24.582], [-4.817, -11.426, 24.582]]}, "structure_relaxed_by_DFT": {"cell_angstrom": [[-4.901, 0.0, 0.0], [0.114, -13.971, 0.0], [0.0, 0.0, 30.082]], "elements": ["O", "O", "O", "O", "O", "O", "Zn", "Zn", "Zn", "W", "W", "W", "O", "O", "O", "O", "O", "O", "O", "O", "O", "O", "O", "O", "W", "W", "W", "Zn", "Zn", "Zn", "O", "O", "O", "O", "O", "O", "O", "O", "O", "O", "O", "O", "Zn", "Zn", "Zn", "W", "W", "W", "O", "O", "O", "O", "O", "O", "O", "O", "O", "O", "O", "O", "W", "W", "W", "Zn", "Zn", "Zn", "O", "O", "O", "O", "O", "O", "Pt", "Pt", "Pt", "Pt", "Pt", "Pt", "Pt", "Pt", "Pt", "Pt", "Pt", "Pt", "Pt", "Pt", "Pt", "Pt", "Pt", "Pt", "Pt", "Pt", "Pt", "Pt", "Pt", "Pt", "Pt", "Pt", "Pt", "Pt", "Pt", "Pt", "Pt", "Pt", "Pt", "Pt", "Pt", "Pt", "Pt", "Pt", "Pt", "Pt"], "positions_angstrom": [[-2.04, -8.113, 5.503], [-2.078, -3.456, 5.503], [-2.002, -12.769, 5.503], [-0.279, -5.847, 5.5], [-0.317, -1.19, 5.5], [-0.241, -10.504, 5.5], [-3.591, -9.308, 6.032], [-3.629, -4.651, 6.032], [-3.553, -13.964, 6.032], [-1.161, -6.977, 6.558], [-1.199, -2.32, 6.558], [-1.123, -11.633, 6.558], [-4.554, -8.014, 7.081], [-4.592, -3.357, 7.081], [-4.516, -12.67, 7.081], [-2.671, -5.949, 7.081], [-2.709, -1.292, 7.081], [-2.633, -10.606, 7.081], [-0.248, -5.97, 8.253], [-0.286, -1.313, 8.253], [-0.21, -10.627, 8.253], [-2.083, -7.998, 8.256], [-2.121, -3.341, 8.256], [-2.045, -12.655, 8.256], [-3.616, -6.988, 8.725], [-3.654, -2.331, 8.725], [-3.578, -11.645, 8.725], [-1.186, -4.659, 9.477], [-1.225, -0.002, 9.477], [-1.148, -9.316, 9.477], [-2.878, -5.79, 9.826], [-2.916, -1.134, 9.826], [-2.84, -10.447, 9.826], [-4.36, -8.18, 9.826], [-4.398, -3.523, 9.826], [-4.322, -12.837, 9.826], [-1.921, -8.175, 11.191], [-1.952, -3.507, 11.247], [-1.848, -12.855, 11.214], [-0.45, -5.777, 11.212], [-0.462, -1.154, 11.246], [-0.376, -10.457, 11.191], [-3.598, -9.317, 11.532], [-3.652, -4.638, 11.536], [-3.659, -0.026, 11.536], [-1.214, -6.968, 12.306], [-1.206, -2.33, 12.37], [-1.082, -11.665, 12.306], [-4.569, -8.004, 12.742], [-4.564, -3.352, 12.808], [-4.424, -12.644, 12.732], [-2.772, -5.989, 12.734], [-2.751, -1.311, 12.811], [-2.627, -10.628, 12.745], [-0.327, -5.968, 13.98], [-0.286, -1.275, 14.01], [-0.164, -10.597, 13.93], [-2.132, -8.038, 13.93], [-2.129, -3.389, 14.012], [-1.967, -12.666, 13.981], [-3.686, -7.018, 14.375], [-3.658, -2.334, 14.43], [-3.511, -11.617, 14.375], [-1.215, -4.702, 15.322], [-1.196, 0.036, 15.327], [-1.15, -9.319, 15.071], [-2.874, -5.861, 15.433], [-2.791, -1.248, 15.581], [-2.72, -10.46, 15.523], [-4.482, -8.179, 15.512], [-4.53, -3.42, 15.576], [-4.321, -12.776, 15.427], [-7.375, -1.634, 17.761], [-4.985, -0.258, 17.817], [-7.286, -4.434, 17.806], [-4.847, -3.063, 17.77], [-7.294, -7.22, 17.855], [-4.903, -5.826, 17.836], [-7.278, -10.049, 17.734], [-4.816, -8.6, 17.747], [-7.266, -12.841, 17.828], [-4.848, -11.437, 17.868], [-4.081, -1.658, 20.031], [-6.56, -0.255, 20.068], [-4.051, -4.436, 20.06], [-6.508, -3.016, 20.01], [-4.051, -7.236, 20.064], [-6.509, -5.831, 20.085], [-4.011, -10.013, 20.034], [-6.467, -8.664, 20.0], [-4.002, -12.833, 20.066], [-6.476, -11.42, 20.065], [-5.717, -1.646, 22.251], [-3.278, -0.248, 22.251], [-5.694, -4.44, 22.251], [-3.255, -3.043, 22.251], [-5.671, -7.234, 22.251], [-3.232, -5.837, 22.251], [-5.649, -10.028, 22.251], [-3.209, -8.631, 22.251], [-5.626, -12.822, 22.251], [-3.187, -11.425, 22.251], [-7.351, -1.646, 24.518], [-4.912, -0.248, 24.518], [-7.328, -4.44, 24.518], [-4.889, -3.043, 24.518], [-7.305, -7.234, 24.518], [-4.866, -5.837, 24.518], [-7.282, -10.028, 24.518], [-4.843, -8.631, 24.518], [-7.26, -12.822, 24.518], [-4.82, -11.425, 24.518]]}, "run_times": ["search of a film's placings with PET-MAD (112 atoms): 81 s on 16 vCPUs (Intel Xeon).", "r²SCAN+rVV10 relaxation of a slab, 5 runs (40 to 112 atoms): 44 to 319 s each on 16 vCPUs (AMD EPYC, Intel Xeon).", "r²SCAN+rVV10 levels of a slab (112 atoms): 85 s on 16 vCPUs (AMD EPYC)."]}